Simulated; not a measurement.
{"formula": "CuIn2PSe2", "space_group": "I-4m2", "property": "lattice thermal conductivity", "of": {"temperature_K": 300}, "method": {"name": "the phonons' Boltzmann equation with three-phonon, four-phonon and isotope scattering, and wave-like tunnelling between branches, on forces from r²SCAN+rVV10", "program": "The DFT code, phono3py 4.13 and FourPhonon 1.3, with our own scripts for the force constants", "known_error": "In our test of r²SCAN near 300 K on 44 crystals that are bonded in three dimensions, it lay typically 13% above single crystals' measured values and 50% above polycrystals', and one in ten was off by a factor of 2."}, "notes": ["The crystal is taken as perfectly ordered, and any mixing of its elements on one kind of site, as in a solid solution, would usually lower the conductivity, and greatly if their masses differ widely.", "The conductivity is a mean over directions, for the perfect lattice as it is at 0 K, whether or not that survives to this temperature.", "The force constants were fitted to the forces in 156 randomly displaced supercells, without the long-range forces of Born charges, for which the crystal's gap in r²SCAN+rVV10 is too narrow.", "The strongest bonds set the cubic forces' share, which says little of a loosely held atom.", "The carriers' medians are weighted by the heat that each mode carries, and that of the free path needn't be the product of the other two. These medians follow whichever modes still carry the heat, so more scattering can raise them.", "Branches are counted from the lowest at each wavevector.", "The phonons' mesh has 1,734 wavevectors, and a listed mode's share of the heat is that of all its equivalent wavevectors together. The modes nearest Γ also stand for the longer waves that the mesh misses, so their shares, and those of the lowest frequencies, depend on the mesh. The four-phonon rates are sampled at random, so the lifetime and share of a mode that is scattered mostly that way can be far off.", "Tunnelling between branches is in the conductivity, and is left out of the shares of the heat and of the medians.", "The grains' walls are taken to scatter every phonon. The values by axis within one grain have the bulk crystal's tunnelling.", "Wavevectors q are in the reciprocal axes of the conventional cell.", "The remaining notes are on the crystal's structure and ground state.", "r²SCAN+rVV10 puts Cu's and Ag's filled d levels too high, so such a compound's gap is typically 0.6 to 1.1 eV too narrow, and can close."], "values": {"conductivity_W_per_m_K": 9.5, "conductivity_by_axis_W_per_m_K": {"a": 10, "b": 10, "c": 7.8}, "isotopically_pure_conductivity_W_per_m_K": 9.6, "conductivity_in_100_nm_grains_W_per_m_K": 3.6, "conductivity_by_axis_within_one_100_nm_grain_W_per_m_K": {"a": 4.2, "b": 4.2, "c": 2.3}, "frequency_below_which_heat_is_carried_in_100_nm_grains_cm-1": {"50%": 50, "90%": 98}, "percent_of_heat_by_the_lowest_three_branches_in_100_nm_grains": 56, "lattice_thermal_diffusivity_mm2_per_s": 6.0, "isochoric_heat_capacity_MJ_per_m3_K": 1.58, "heat_carriers": {"median_free_path_nm": 300, "median_speed_km_per_s": 2.2, "median_lifetime_ps": 140, "percent_of_heat_capacity_that_carries_half_the_heat": 0.57}, "frequency_below_which_heat_is_carried_cm-1": {"50%": 29, "90%": 74}, "percent_of_heat_by_frequency_cm-1": {"0 to 20": 17, "20 to 30": 36, "30 to 40": 18, "40 to 50": 8, "50 to 60": 6, "60 to 70": 4, "70 to 80": 3, "80 to 90": 3, "90 to 100": 2, "over 100": 4}, "percent_of_heat_by_branch": {"1": 29, "2": 30, "3": 22, "4": 4, "5": 3, "6": 2, "7 to 18": 10}, "modes_that_carry_the_most_heat": [{"branch": 3, "at": "q = (1/17, 0, 0)", "equivalent_wavevectors": 4, "frequency_cm-1": 21, "speed_km_per_s": 4.4, "lifetime_ps": 300, "percent_of_heat": 6.3}, {"branch": 3, "at": "q = (1/17, 1/17, 0)", "equivalent_wavevectors": 4, "frequency_cm-1": 28, "speed_km_per_s": 4.0, "lifetime_ps": 240, "percent_of_heat": 3.9}, {"branch": 2, "at": "q = (2/17, 1/17, 1/3)", "equivalent_wavevectors": 16, "frequency_cm-1": 27, "speed_km_per_s": 2.4, "lifetime_ps": 200, "percent_of_heat": 3.6}, {"branch": 2, "at": "q = (1/17, 0, 0)", "equivalent_wavevectors": 4, "frequency_cm-1": 12, "speed_km_per_s": 2.5, "lifetime_ps": 500, "percent_of_heat": 3.4}, {"branch": 3, "at": "q = (1/17, 0, 1/3)", "equivalent_wavevectors": 8, "frequency_cm-1": 36, "speed_km_per_s": 4.3, "lifetime_ps": 74, "percent_of_heat": 3.3}, {"branch": 3, "at": "q = (0, 0, 1/3)", "equivalent_wavevectors": 2, "frequency_cm-1": 25, "speed_km_per_s": 3.9, "lifetime_ps": 240, "percent_of_heat": 2.9}, {"branch": 2, "at": "q = (1/17, 0, 1/3)", "equivalent_wavevectors": 8, "frequency_cm-1": 17, "speed_km_per_s": 2.1, "lifetime_ps": 250, "percent_of_heat": 2.7}, {"branch": 2, "at": "q = (1/17, 1/17, 1/3)", "equivalent_wavevectors": 8, "frequency_cm-1": 23, "speed_km_per_s": 2.4, "lifetime_ps": 190, "percent_of_heat": 2.3}], "heat_capacity_weighted_anharmonic_linewidth_percent_of_frequency": 2.8, "cubic_forces_at_classical_thermal_displacements_percent_of_harmonic": 21, "four_phonon_percent_of_heat_carrying_phonons_scattering": 24, "tunnelling_percent_of_conductivity": 1}, "structure": {"cell": {"a": 4.131, "c": 17.335}, "sites": [["Cu", "2a", 0, 0, 0], ["In", "4e", 0, 0, 0.3352], ["P", "2c", 0, 0.5, 0.25], ["Se", "4f", 0, 0.5, 0.5722]], "relaxed_in": "r²SCAN+rVV10", "starting_structure": "a calculated one, made by putting other elements into a structure from the Materials Project or the Crystallography Open Database and relaxing it with the learned potential PET-OMat"}, "ground_state": {"method": "r²SCAN+rVV10", "program": "dft", "energy_above_hull_meV_per_atom": 12, "magnetic_order": "none"}, "notes_on_the_results": {"notes": ["The conductivity would be 36% higher without four-phonon scattering, and 1% lower in the relaxation-time approximation.", "Our own correction for the longest sound waves, which phono3py's mesh samples poorly, gives 14% of the conductivity.", "By the fitted force constants, the lowest optical mode at Γ is 48 cm⁻¹, moving the atoms mostly perpendicular to c, with 35% of its kinetic energy on Cu, 34% on In and 25% on Se; and the lowest mode of the waves that double the cell, at the zone-boundary point q = (0, 0, 1), is 38 cm⁻¹, moving the atoms mostly perpendicular to c, with 44% of its kinetic energy on In, 34% on Se and 18% on Cu. Under 40 cm⁻¹ the fit can be off by tens of cm⁻¹, and can hide a weak instability.", "A separate calculation of its harmonic spectrum, by frozen waves, found no imaginary mode at its own wavevectors."]}, "run_times": {"this_property": ["Drawing of randomly displaced supercells: 1 s on 4 vCPUs (AMD EPYC).", "r²SCAN+rVV10 single point, 160 runs: from 13 s (18 atoms, 36 k-points) to 60 s (30 atoms, 4×4×4 k-mesh) on 16 vCPUs, summing to 66 min.", "phono3py and FourPhonon, phonon Boltzmann transport with three-phonon scattering and randomly sampled four-phonon processes, after a fit of force constants to given forces (6 atoms, 1,734 three-phonon q-points): 3.6 min on 16 vCPUs (AMD EPYC).", "Together these used 19 vCPU-hours."]}}